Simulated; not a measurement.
{"formula": "Sc3RhPd2", "space_group": "P4/mmm", "property": "relaxed structure and formation energy", "method": {"name": "r²SCAN", "program": "dft", "known_error": "On alloys and other crystals with few anions or none in our tests, it missed measured formation enthalpies by 0.05 eV per atom and volumes by 1.5% on average. Its competing phases and elements may have used any of our builds. Put on one zero, their energies agreed within 0.13 meV per atom in nine of ten, but about one magnetic run in fifty ended in another state."}, "notes": ["A learned potential took the relaxation's first steps, and DFT finished it. No distortion of lower symmetry was looked for, except any that an order of spins or orbitals brings, so the crystal may be unstable against one.", "The hull is built from a list of measured and predicted phases of these elements, in the same method. Most of those were relaxed by a learned potential and then loosely by DFT, which in a few left the potential's cell as it was.", "In our tests the cohesive energies of 22 transition metals missed by 0.4 eV per atom on average, and a compound carries its elements' errors in proportion.", "The states at the Fermi level are averaged over about 0.1 eV.", "A label such as Sc1 counts that element's sites, in the structure's order.", "The formation energy is relative to hcp Sc (ferromagnetic in r²SCAN, unlike the real metal; the moments lower that metal by about 40 meV per Sc atom), fcc Rh and fcc Pd (ferromagnetic in r²SCAN, unlike the real metal; the moments lower that metal by about 10 meV per Pd atom).", "Our list of phases has no other structure of this formula, so none was compared."], "values": {"formation_energy_eV_per_atom": -0.959, "energy_above_hull_meV_per_atom": 5, "cohesive_energy_eV_per_atom": 5.25, "band_gap_eV": 0.0, "states_at_fermi_level_per_eV_per_atom": 0.54, "unenhanced_sommerfeld_coefficient_mJ_per_K2_per_mol_of_atoms": 1.28, "density_g_per_cm3": 7.16, "volume_Å3_per_atom": 17.42, "magnetic_order": "none", "dimensions_of_bonding": 3, "is_polar": false, "nearest_neighbours_Å": {"Sc–Rh": 2.8, "Sc–Pd": 2.84}, "neighbours": {"Sc1": "8 Pd at 2.84 Å and 6 Sc (4 at 3.24 and 2 at 3.37 Å)", "Sc2": "4 Rh at 2.80 Å, 4 Pd at 2.85 Å and 6 Sc (1 at 3.21, 4 at 3.24 and 1 at 3.37 Å)", "Rh": "8 Sc at 2.80 Å, 4 Rh at 3.24 Å and 2 Pd at 3.30 Å", "Pd": "8 Sc (4 at 2.84 and 4 at 2.85 Å), 4 Pd at 3.24 Å and 1 Rh at 3.30 Å"}, "lowest_mixture_of_other_formulas": [{"formula": "ScPd", "space_group": "Pm-3m", "share_of_atoms": 0.667, "formation_energy_eV_per_atom": -0.908, "structure_is_from": "the Materials Project"}, {"formula": "ScRh", "space_group": "Pm-3m", "share_of_atoms": 0.333, "formation_energy_eV_per_atom": -1.075, "structure_is_from": "the Materials Project"}], "energy_above_that_mixture_meV_per_atom": 5}, "structure": {"cell": {"a": 3.243, "c": 9.936}, "sites": [["Sc", "1a", 0, 0, 0], ["Sc", "2g", 0, 0, 0.3387], ["Rh", "1d", 0.5, 0.5, 0.5], ["Pd", "2h", 0.5, 0.5, 0.1684]], "relaxed_in": "r²SCAN", "before_relaxation": {"source": "a guess, made by putting other elements into another crystal's structure, and relaxing or resizing it with learned potentials", "space_group": "P4/mmm", "cell": {"a": 3.252, "c": 9.877}, "sites": [["Sc", "1a", 0, 0, 0], ["Sc", "2g", 0, 0, 0.3393], ["Rh", "1d", 0.5, 0.5, 0.5], ["Pd", "2h", 0.5, 0.5, 0.1671]]}}, "notes_on_the_results": {"notes": ["The relaxed crystal is itself among the listed phases, one built by analogy with a form of Sc₃Ni₂Rh.", "No lower state came from starting with parallel or opposed spins."]}, "run_times": {"relaxation_and_ground_state": ["The learned potential PET-MAD, first guess at the structure, which DFT may not use (6 atoms): 14 s on 4 vCPUs (AMD EPYC).", "r²SCAN single point, 11 runs: from 8 s (6 atoms, 324 k-points, light settings) to 30 s (12 atoms, 200 k-points, spin-polarised, light settings) on 4 vCPUs (AMD EPYC), summing to 2.8 min.", "r²SCAN single point (12 atoms, 200 k-points, spin-polarised, light settings): 12 s on 16 vCPUs (AMD EPYC).", "r²SCAN relaxation (6 atoms, 384 k-points, 4 steps): 16 s on 4 vCPUs (AMD EPYC).", "r²SCAN relaxation (6 atoms, 864 k-points, 6 steps): 9 s on 16 vCPUs (AMD EPYC).", "r²SCAN single point with band energies (6 atoms, 432 k-points, bands at 205 k-points): 17 s on 4 vCPUs (AMD EPYC).", "Together these used 20 vCPU-minutes."]}}